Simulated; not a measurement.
{"material": "amorphous Fe₆₆Co₂₄B₁₀", "nominal_atomic_percent": {"B": 10.0, "Co": 24.0, "Fe": 66.0}, "how_its_cells_were_made": "The learned potential PET-OMat-S 1.0 cooled 4 melts of about 100 atoms (starting temperature 2600 to 2900 K) at 72 to 80 K/ps, with its pressure corrected to DFT's, to 45% of their starting temperature, and then to 300 K in a few ps. VASP, in r²SCAN at one k-point, with collinear spin from a ferromagnetic start, then relaxed each glass's atoms and volume at 0 K. So fast a quench leaves more disorder than a real glass has, and the composition may really crystallise or unmix.", "cell": "Number 2 of 4. One cell's values scatter about the glass's.", "atoms_in_the_cell": {"B": 10, "Co": 24, "Fe": 66}, "structure": {"method": "A learned potential's quench, relaxed in r²SCAN by VASP.", "cubic_cell_side_angstrom": 10.371, "positions_angstrom": {"B": [[5.84, 9.34, 7.13], [8.01, 0.77, 5.39], [0.91, 2.06, 2.19], [7.21, 0.51, 9.51], [10.13, 3.55, 4.85], [0.79, 6.47, 7.47], [2.67, 1.37, 6.99], [6.61, 1.88, 5.88], [1.99, 3.94, 10.28], [4.55, 9.07, 4.03]], "Co": [[5.89, 6.44, 1.5], [0.76, 8.07, 3.9], [8.61, 7.8, 3.84], [5.95, 4.53, 3.12], [7.91, 5.72, 2.55], [10.02, 2.29, 8.46], [3.49, 0.32, 4.52], [3.52, 7.13, 0.66], [1.52, 8.08, 1.53], [5.45, 10.09, 8.96], [9.65, 1.19, 1.53], [2.85, 8.37, 4.86], [5.36, 5.41, 9.38], [7.33, 6.55, 10.01], [8.03, 2.37, 10.15], [9.38, 8.86, 7.94], [7.11, 1.99, 3.87], [6.66, 3.16, 7.66], [3.04, 7.26, 7.28], [4.86, 1.47, 6.89], [3.85, 3.06, 0.01], [7.47, 8.83, 9.45], [3.75, 5.85, 5.16], [9.69, 7.91, 0.05]], "Fe": [[4.43, 0.58, 0.62], [9.79, 9.64, 4.86], [5.1, 5.72, 7.05], [7.26, 0.62, 7.48], [4.92, 7.77, 8.66], [5.8, 2.03, 9.53], [1.09, 8.65, 6.85], [9.68, 1.61, 3.99], [8.14, 4.09, 4.31], [1.3, 0.31, 8.24], [3.11, 9.18, 9.77], [1.6, 4.47, 4.73], [6.83, 6.39, 4.85], [9.63, 0.56, 6.83], [3.06, 5.55, 9.25], [4.3, 7.03, 3.19], [9.98, 6.76, 2.16], [2.34, 4.91, 7.05], [6.3, 8.3, 3.37], [6.64, 4.26, 0.49], [8.53, 4.13, 8.71], [7.82, 8.04, 1.47], [0.85, 9.79, 0.2], [2.0, 6.15, 3.01], [4.86, 2.12, 4.31], [5.49, 2.56, 1.84], [3.39, 9.3, 2.21], [1.25, 5.74, 0.69], [9.26, 0.31, 9.6], [7.86, 10.16, 3.46], [9.07, 5.16, 0.5], [1.98, 2.94, 8.5], [9.71, 9.33, 2.14], [9.37, 7.23, 6.15], [2.08, 3.73, 1.93], [3.53, 1.15, 8.85], [7.73, 5.22, 6.73], [0.04, 3.16, 0.32], [5.1, 7.95, 5.79], [1.43, 6.61, 5.54], [10.16, 4.74, 6.65], [3.24, 1.61, 2.38], [8.58, 2.72, 6.18], [9.85, 5.75, 4.36], [10.23, 4.01, 2.72], [5.42, 8.65, 0.74], [4.06, 4.98, 1.36], [4.37, 3.57, 8.07], [1.86, 1.57, 0.3], [1.48, 0.29, 5.61], [1.33, 7.58, 9.19], [3.74, 4.08, 3.62], [3.29, 3.04, 5.88], [1.7, 2.29, 4.08], [0.85, 2.5, 6.35], [8.08, 3.07, 2.02], [5.42, 0.2, 2.77], [7.04, 7.39, 7.49], [7.65, 8.97, 5.83], [7.27, 0.28, 1.15], [5.85, 3.91, 5.53], [9.25, 6.53, 8.52], [0.59, 4.9, 8.92], [3.6, 9.64, 7.05], [1.31, 0.05, 2.97], [5.87, 10.32, 5.22]]}}, "density": {"method": "The volume that VASP's r²SCAN gave after the learned potential's quench.", "known_error": "Against 31 measured amorphous metals it was 3% high on average, and its root-mean-square error in a change was 9%.", "g_per_cm3": 7.75}}